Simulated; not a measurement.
{"formula": "CdMoTeO6", "space_group": "P-42_1m", "property": "point defect", "of": {"defect": "Sb on Te's site"}, "method": {"name": "HSE06 supercell at one k-point, with the atoms held where r²SCAN+rVV10 left them after a search in PBEsol, and corrected for its size", "program": "VASP 6.6.1, with our DFT code for the band gap and the permittivities, and pydefect 0.10.1 for the correction"}, "notes": ["Charges from +1 to −1 were calculated, in a supercell of 72 atoms whose images lie 10.5 Å apart. There, at one mean-value k-point, away from Γ, VASP relaxed nine defect structures with PBEsol, and then, with r²SCAN+rVV10, the best at each charge that the defect held. A relaxation stops, often at its first step in the second functional, once it is predicted to gain under 4 meV more in the first or 8 meV in the second, and that gain is counted. One that runs out of steps may have up to 50 meV left. The size correction (after Kumagai and Oba) uses a static permittivity of 8 to 31 by axis.", "Only the nearest neighbours are listed, so longer bonds may be left out.", "In such a compound of Mo, HSE06's gap may be too wide as well as too narrow, and the levels' depths err with it.", "The remaining notes are on the crystal's structure and ground state.", "In a wide-gap oxide of Ti, V, Nb, Ta, Mo or W, the gap in r²SCAN+rVV10 is typically 0 to 15% below the measured edge of absorption, by our tests."], "structure": {"cell": {"a": 5.261, "c": 8.991}, "sites": [["Cd", "2a", 0, 0, 0], ["Mo", "2c", 0, 0.5, 0.3155], ["Te", "2c", 0, 0.5, 0.7383], ["O", "4e", 0.1821, 0.6821, 0.4321], ["O", "4e", 0.2823, 0.7823, 0.7869], ["O", "4e", 0.306, 0.806, 0.1258]], "relaxed_in": "r²SCAN+rVV10", "starting_structure": "a measured one from the Crystallography Open Database"}, "values": {"host_band_gap_eV": 4.32, "stable_charges": [1, -1], "transition_levels": [{"charges": "+1/-1", "above_valence_band_eV": 1.95, "below_conduction_band_eV": 2.37}]}, "ground_state": {"method": "r²SCAN+rVV10", "program": "our DFT code", "energy_above_hull_meV_per_atom": 9, "magnetic_order": "none"}, "notes_on_the_results": {"notes": ["VASP then ran HSE06 on four of the defect's structures and on the perfect cell, with the atoms held. Those are the states that were stable in r²SCAN or might become so, and the hybrid hasn't tested any other charge. The valence-band top is the perfect cell's highest level, moved by r²SCAN's step from its k-point to the true top, and the gap of 4.3 eV is HSE06's by our DFT code. These values leave out spin–orbit coupling, which narrows the ground state's gap by 0.03 eV.", "As the Fermi level rises through the gap, the defect's charge goes from +1 to −1. (+1/−1) lies 1.95 eV above the valence-band top and 2.37 eV below the conduction-band bottom. It takes more than one electron at once (negative U), and there the charge 0 lies 0.34 eV higher.", "Counting from the valence-band top, the study from r²SCAN+rVV10's energies, in the same gap, has (+1/−1) at 1.88 eV.", "At a charge of −1, it has 4 O at 1.98 to 2.26 Å, where Te had 4 O at 1.89 to 2.15 Å. At a charge of +1, it has 6 O at 1.94 to 2.07 Å, where Te had 4 O at 1.89 to 2.15 Å, and 4 O atoms have moved 0.7 to 0.9 Å towards the defect's site."], "on_the_method": {"known_error": "Twenty donors' levels were 0.13 eV from measured ones on average, but the eight deeper than 0.1 eV were 0.3 off and the worst 1.2."}}, "run_times": {"this_property": ["Our DFT code, r²SCAN single point, 2 runs (18 atoms): 18 s (36 k-points) and 24 s (150 k-points) on 4 vCPUs (AMD EPYC).", "Our DFT code, r²SCAN single point with band energies, 3 runs (18 atoms, 36 k-points): from 20 s (bands at 29 k-points) to 32 s (bands at 45 k-points) on 4 vCPUs (AMD EPYC), summing to 72 s.", "Our DFT code, HSE06 single point with band energies (18 atoms, 32 k-points, bands at 3 k-points): 69 s on 16 vCPUs (AMD EPYC).", "Our DFT code, r²SCAN single point with band energies (18 atoms, 72 k-points, bands at 4 k-points): 15 s on 4 vCPUs (AMD EPYC).", "Our DFT code, r²SCAN DFPT Γ-point phonons, permittivity and Born charges with their ground state (18 atoms, 36 k-points, further k-points of its own for the field's response): 37 s on 16 vCPUs (AMD EPYC).", "pydefect, finite-size charge corrections, 17 runs: 2 to 4 s each on 4 vCPUs, summing to 42 s.", "Its runs, timed or not, include those on the perfect crystal, and the semilocal search for the defect's structures."]}}